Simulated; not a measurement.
{"formula": "Tl2Ni(SO4)2·6H2O", "space_group": "P2_1/c", "property": "dielectric response", "method": {"name": "r²SCAN+U (U = 2.4 eV on Ni) finite displacements for the vibrations and the Born charges, by forces and Berry phases, and HSE06 perturbation theory for the electronic permittivity, at 0 K, in its magnetic order", "program": "dft", "known_error": "In our tests of this method on magnetic insulators in which HSE06 gave a value, most of them with a U, the electronic permittivity was typically 5% from the measured one (12 crystals, whose mean errors reached 10%), and the static one typically 7% (15, many measured at room temperature, whose mean errors reached 21%), but no tested crystal was molecular or hydrogen-bonded."}, "notes": ["Perturbation theory here doesn't take r²SCAN with spin, so the electronic permittivity is HSE06's, on the same structure.", "Harmonic stretches of bonds to H lie several per cent above the real ones.", "Any group that turns in the real crystal, and would add to the static permittivity, is held here in one orientation.", "The indices and the reflectance, at normal incidence, hold well below the gap and above the vibrations, and the polarisability is by Clausius and Mossotti's relation. A single permittivity is a mean over directions, and the single index and the reflectance follow from the mean electronic permittivity. The principal indices are listed lowest first, and the birefringence is their spread.", "Tensors have x along a and y in the plane of a and b, and a Born tensor is that of the atom at its site's listed position, with a row for each direction of the field. An element's sites are numbered in the structure's order.", "The listed frequencies are harmonic, at Γ and transverse, with each degenerate set given once. Stability away from Γ wasn't calculated.", "The values leave out spin–orbit coupling.", "The remaining notes are on the crystal's structure and ground state.", "In our tests on oxides of divalent Mn or Ni, the gap in r²SCAN with a U was mostly too narrow, by up to 1.8 eV.", "With spin–orbit coupling a gap in r²SCAN+U is usually too narrow, so it needn't be nearer the real one than the gap without.", "r²SCAN+U can choose the wrong magnetic order, or give one to a crystal that really has none."], "caution": "The crystal's structure or ground state is in some doubt; see the notes after the results.", "values": {"static_permittivity": 8.15, "electronic_permittivity": 2.57, "ionic_permittivity": 5.58, "refractive_index": 1.6, "principal_refractive_indices": [1.592, 1.608, 1.61], "birefringence": 0.019, "reflectance_below_the_gap": 0.054, "electronic_polarisability_Å3_per_formula_unit": 27.4, "static_permittivity_tensor": [[8.32, 0, 0], [0, 8.98, 0], [0, 0, 7.16]], "electronic_permittivity_tensor": [[2.59, 0, -0.02], [0, 2.58, 0], [-0.02, 0, 2.54]], "born_charges_e": [{"site": "Tl", "mean": 1.68, "tensor": [[1.66, 0.05, -0.02], [0.05, 1.82, 0.1], [-0.08, 0.07, 1.57]]}, {"site": "Ni", "mean": 2.01, "tensor": [[1.81, -0.05, 0.02], [-0.15, 2.07, 0.04], [0.01, -0.06, 2.15]]}, {"site": "H1", "mean": 0.62, "tensor": [[0.43, -0.31, -0.07], [-0.17, 1.09, 0.23], [-0.07, 0.26, 0.34]]}, {"site": "H2", "mean": 0.67, "tensor": [[0.48, -0.07, 0.18], [-0.03, 0.28, -0.09], [0.23, -0.22, 1.24]]}, {"site": "H3", "mean": 0.6, "tensor": [[0.8, -0.17, -0.43], [-0.11, 0.38, 0.06], [-0.38, 0.09, 0.61]]}, {"site": "H4", "mean": 0.63, "tensor": [[1.07, -0.13, 0.28], [-0.03, 0.41, -0.04], [0.4, -0.1, 0.42]]}, {"site": "H5", "mean": 0.66, "tensor": [[0.3, 0.1, 0.08], [0.11, 1.23, 0.3], [0.07, 0.27, 0.45]]}, {"site": "H6", "mean": 0.63, "tensor": [[0.49, -0.08, -0.29], [-0.05, 0.32, -0.05], [-0.34, 0.02, 1.08]]}, {"site": "S", "mean": 3.5, "tensor": [[3.9, 0, -0.18], [-0.05, 3.56, -0.26], [0.15, -0.01, 3.05]]}, {"site": "O1", "mean": -1.21, "tensor": [[-1.0, -0.02, 0.23], [-0.03, -1.18, 0.02], [0.18, 0, -1.43]]}, {"site": "O2", "mean": -1.66, "tensor": [[-2.57, 0.48, 0.18], [0.48, -1.3, -0.06], [0.07, -0.1, -1.12]]}, {"site": "O3", "mean": -1.14, "tensor": [[-1.28, -0.04, -0.03], [-0.12, -1.12, -0.18], [-0.1, -0.14, -1.01]]}, {"site": "O4", "mean": -1.55, "tensor": [[-1.17, 0.02, 0.08], [0, -1.43, -0.41], [-0.06, -0.41, -2.05]]}, {"site": "O5", "mean": -1.13, "tensor": [[-1.06, -0.13, 0.07], [-0.15, -1.18, -0.13], [0.13, -0.2, -1.16]]}, {"site": "O6", "mean": -1.66, "tensor": [[-1.31, 0.13, -0.26], [0.21, -1.77, 0.55], [-0.33, 0.44, -1.91]]}, {"site": "O7", "mean": -1.64, "tensor": [[-1.64, -0.62, 0.18], [-0.52, -2.14, -0.04], [0.12, -0.04, -1.14]]}], "infrared_active_frequencies_cm-1": [27, 36, 38, 45, 47, 53, 55, 64, 77, 81, 85, 100, 114, 115, 123, 135, 147, 150, 153, 156, 161, 190, 191, 196, 200, 213, 218, 247, 252, 256, 259, 264, 275, 362, 367, 382, 384, 419, 420, 425, 428, 457, 461, 547, 551, 592, 593, 598, 604, 611, 612, 614, 620, 656, 660, 767, 770, 807, 812, 817, 828, 883, 895, 897, 901, 916, 922, 972, 973, 1065, 1066, 1087, 1088, 1112, 1117, 1639, 1640, 1663, 1664, 1682, 1684, 3317, 3319, 3360, 3361, 3378, 3381, 3398, 3405, 3470, 3472, 3474, 3480], "permittivity_that_each_adds": [0.15, 0.15, 0.1, 0.01, 0.37, 0.57, 1.14, 0.54, 0.03, 0.28, 0.09, 0.05, 0.12, 0.0, 0.22, 0.05, 0.21, 0.11, 0.01, 0.25, 0.03, 0.01, 0.02, 0.06, 0.03, 0.03, 0.01, 0.0, 0.06, 0.02, 0.0, 0.08, 0.02, 0.01, 0.03, 0.0, 0.02, 0.02, 0.0, 0.0, 0.01, 0.0, 0.0, 0.01, 0.02, 0.0, 0.02, 0.0, 0.0, 0.05, 0.02, 0.0, 0.02, 0.02, 0.02, 0.01, 0.05, 0.01, 0.03, 0.0, 0.03, 0.01, 0.0, 0.0, 0.01, 0.0, 0.01, 0.0, 0.0, 0.01, 0.1, 0.04, 0.06, 0.03, 0.01, 0.0, 0.0, 0.0, 0.0, 0.0, 0.0, 0.02, 0.0, 0.01, 0.0, 0.0, 0.01, 0.0, 0.01, 0.02, 0.01, 0.0, 0.0], "other_optical_frequencies_cm-1": [29, 32, 33, 36, 43, 48, 70, 73, 81, 86, 90, 94, 106, 111, 123, 125, 133, 138, 155, 157, 178, 183, 185, 188, 241, 243, 248, 263, 274, 277, 317, 317, 337, 346, 402, 406, 431, 436, 453, 468, 581, 590, 596, 596, 604, 613, 615, 616, 619, 621, 646, 654, 762, 771, 811, 818, 826, 828, 875, 886, 892, 897, 902, 918, 974, 974, 1059, 1062, 1070, 1090, 1113, 1135, 1638, 1641, 1664, 1666, 1680, 1686, 3319, 3324, 3365, 3369, 3379, 3384, 3401, 3443, 3467, 3468, 3482, 3493], "highest_polar_longitudinal_frequency_cm-1": 3518}, "measured": ["Measured: refractive index 1.6224 (at 589 nm, greatest principal value).", "Measured: refractive index 1.6183 (at 589 nm, middle principal value).", "Measured: refractive index 1.6024 (Tutton's salt, at 589 nm, least principal value).", "Measured: size of the birefringence 0.02 (monoclinic Tutton's salt, single crystal, at 589 nm)."], "structure": {"cell": {"a": 6.211, "b": 12.309, "c": 9.095, "beta": 106.15}, "sites": [["Tl", "4e", 0.3494, 0.1497, 0.634], ["Ni", "2a", 0, 0, 0], ["H", "4e", -0.004, 0.1867, 0.8566], ["H", "4e", 0.0704, 0.5964, 0.7701], ["H", "4e", 0.0885, 0.1243, 0.2463], ["H", "4e", 0.3181, 0.0913, 0.2139], ["H", "4e", 0.3212, 0.6433, 0.5254], ["H", "4e", 0.3399, 0.5565, 0.4054], ["S", "4e", 0.2661, 0.6346, 0.0925], ["O", "4e", 0.0278, 0.1114, 0.8333], ["O", "4e", 0.0532, 0.6743, 0.1186], ["O", "4e", 0.161, 0.1109, 0.1652], ["O", "4e", 0.2198, 0.5669, 0.9531], ["O", "4e", 0.3007, 0.5654, 0.5018], ["O", "4e", 0.3903, 0.5674, 0.2253], ["O", "4e", 0.4082, 0.7287, 0.0786]], "relaxed_in": "r²SCAN+U (U = 2.4 eV on Ni)", "starting_structure": "a calculated one from the Materials Project"}, "ground_state": {"method": "r²SCAN+U", "program": "dft", "energy_above_hull_meV_per_atom": 0, "magnetic_order": "ferromagnetic", "kind_of_order_is_decided_in_this_method": false}, "notes_on_the_results": {"notes": ["Of the 5.58 that the ions add to the mean permittivity, 1.14 comes from the vibration at 55 cm⁻¹ (kinetic energy 44% Tl, 36% O and 10% Ni), 0.57 from that at 53 cm⁻¹ (47% O, 30% Tl and 11% S) and 0.54 from that at 64 cm⁻¹ (42% Tl, 36% O and 13% Ni). The lowest vibration that adds 0.1 or more is at 27 cm⁻¹ (72% Tl and 17% O), and adds 0.15. The polar vibrations' mean frequency, weighted by what each adds and taken over inverse squares, is 63 cm⁻¹.", "The lowest optical vibration's kinetic energy is 72% Tl and 17% O, and the highest one's 94% H.", "The structure's symmetry forbids piezoelectricity.", "For comparison, the crystal was relaxed again and calculated wholly in PBEsol, with a U of 6.2 eV on Ni. Its volume there is 1.1% smaller. Its gap on the k-mesh is then 4.48 eV. That gives a mean electronic permittivity of 2.82 and a static one of 9.13, with the lowest vibration at 27 cm⁻¹. That relaxation, and any run in PBEsol with phonons or Berry phases, count in this record's times, but not in its values.", "The remaining notes are on the crystal's structure and ground state.", "The magnetic order is undecided, since the lowest states are too close to rank with confidence.", "The gap depends on the order: in r²SCAN+U and on the same k-points, another state, with opposed spins and no net moment, has a gap that is 0.08 eV wider.", "The ground state's band edges weren't searched for again with spin–orbit coupling, so its gap with that may be too wide."]}, "run_times": {"this_property": ["r²SCAN+U finite-difference Γ-point phonons with their ground state (62 atoms, 20 k-points, spin-polarised): 85 min on 16 vCPUs (Intel Xeon).", "r²SCAN+U single point with Berry-phase polarisation, 94 runs (62 atoms, 24 k-points, spin-polarised): 43 s to 2.6 min each on 16 vCPUs, summing to 99 min.", "HSE06 single point (62 atoms, 6 k-points, spin-polarised): 1.8 min on 16 vCPUs (Intel Xeon).", "HSE06 DFPT permittivity and Born charges with their ground state (62 atoms, 6 k-points, further k-points of its own for the field's response, spin-polarised): 14 min on 32 vCPUs (Intel Xeon).", "PBEsol+U single point (62 atoms, 20 k-points, spin-polarised): 19 s on 16 vCPUs (Intel Xeon).", "PBEsol+U relaxation, 2 runs (62 atoms, spin-polarised): 51 s (60 k-points, 2 steps) and 64 s (20 k-points, 8 steps) on 16 vCPUs (Intel Xeon).", "PBEsol+U single point with band energies, 2 runs (62 atoms, 60 k-points, spin-polarised): 78 s (bands at 34 k-points) and 2.5 min (bands at 70 k-points) on 16 vCPUs (Intel Xeon).", "PBEsol+U DFPT Γ-point phonons, permittivity and Born charges with their ground state (62 atoms, 20 k-points, further k-points of its own for the field's response, spin-polarised): 23 min on 16 vCPUs (Intel Xeon).", "Together these used 65 vCPU-hours."]}}